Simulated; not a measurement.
{"formula": "La2H5", "space_group": "I4_1/amd", "property": "plasma frequency and Fermi velocity", "method": {"name": "r²SCAN", "program": "The DFT code and BoltzTraP2 26.3.1", "known_error": "In our tests on 28 metals, its plasma frequencies missed the measured ones by 13% in the median and were mostly too high, most of all in the magnets Fe and FeSn, at 1.7 and 2.6 times the measured."}, "notes": ["BoltzTraP2 interpolated the bands from 1881 irreducible k-points. The sums over the Fermi surface are at 300 K, without spin–orbit coupling. The plasma frequency is Drude's, unscreened. All electrons are taken to have one mean free path λ, which isn't calculated. Correlations that make electrons heavier are left out."], "values": {"plasma_frequency_eV": 2.3, "rms_fermi_velocity_1e5_m_per_s": 3.9, "resistivity_times_mean_free_path_1e-16_ohm_m2": 39.5, "lowest_plasma_frequency_eV": 1.85, "highest_plasma_frequency_eV": 3.0, "resistivity_times_mean_free_path_along_best_axis_1e-16_ohm_m2": 27.6, "resistivity_times_mean_free_path_along_worst_axis_1e-16_ohm_m2": 50.4}, "structure": {"origin_choice": 2, "cell": {"a": 5.593, "c": 11.325}, "sites": [["La", "8e", 0, 0.25, 0.1209], ["H", "4a", 0, 0.75, 0.125], ["H", "16f", 0.2695, 0, 0]], "relaxed_in": "r²SCAN", "starting_structure": "a calculated one from the Materials Project"}, "ground_state": {"method": "r²SCAN", "program": "dft", "energy_above_hull_meV_per_atom": 0, "magnetic_order": "none"}, "notes_on_the_results": {"notes": ["The plasma frequency is 1.85 eV in the ab plane and 3.00 along c, with a root mean square of 2.30.", "The resistivity times λ is 50.4 × 10⁻¹⁶ Ω m² in the ab plane and 27.6 along c, with a harmonic mean of 39.5.", "The remaining notes are on the crystal's structure and ground state.", "The crystal's relaxation began in space group I4_1md with 14 atoms in the primitive cell, and ended within 0.03 Å of the higher symmetry of space group I4_1/amd."]}, "run_times": {"this_property": ["r²SCAN single point with band energies (14 atoms, 245 k-points, bands at 46 k-points): 9 s on 4 vCPUs (AMD EPYC).", "r²SCAN single point with band energies, 8 runs (14 atoms, 245 k-points): from 6 s (bands at 114 k-points) to 26 s (bands at 1,881 k-points) on 16 vCPUs (AMD EPYC), summing to 1.7 min.", "BoltzTraP2, band interpolation and Boltzmann transport, 5 runs (14 atoms, 2 bands): from 2 s (46 irreducible k-points) to 19 s (1,881 irreducible k-points) on 4 vCPUs (AMD EPYC), summing to 31 s.", "Together these used 30 vCPU-minutes."]}}